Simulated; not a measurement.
{"formula": "Nb4Co4Si7", "space_group": "I4/mmm", "property": "phonon-limited electrical resistivity", "method": {"name": "Harmonic phonons and their coupling to the electrons by linear response in r²SCAN, without spin–orbit coupling, and then the Boltzmann equation, whose result our own script scales to the converged plasma energy", "program": "dft", "known_error": "In our tests it gave 0.35 to 1.6 times the measured resistivities of 37 compounds, and typically 0.85 times."}, "notes": ["The mesh of phonons stands for a supercell 12 Å wide. The electrons' smearing of 0.4 eV, with which the phonons were calculated, can hide a weak charge-density wave. For the sums over the Fermi surface, the phonons and their coupling were interpolated onto a much denser mesh.", "The resistivity that is given without an axis is the inverse of the conductivity's mean over directions, the mean free path is a mean too, and the plasma energy a root mean square.", "In our tests on 20 superconductors, λ in r²SCAN was typically 1.5 times the value inferred from experiment."], "caution": "Some of these results are doubtful; see the notes after them.", "structure": {"cell": {"a": 12.49, "c": 4.948}, "sites": [["Nb", "8h", 0.3659, 0.3659, 0], ["Nb", "8i", 0.1916, 0, 0], ["Co", "16k", 0.1487, 0.6487, 0.25], ["Si", "4e", 0, 0, 0.2508], ["Si", "8h", 0.2092, 0.2092, 0], ["Si", "8i", 0.4054, 0, 0], ["Si", "8j", 0.2007, 0.5, 0]], "relaxed_in": "r²SCAN", "starting_structure": "a calculated one from the Materials Project"}, "values": {"resistivity_300K_microohm_cm": 65, "resistivity_by_axis_300K_microohm_cm": {"a": 77, "c": 49}, "resistivity_rise_300K_percent_per_K": 0.4, "resistivity_77K_microohm_cm": 6.4, "resistivity_of_8nm_wire_along_best_of_three_axes_300K_microohm_cm": 62, "current_weighted_mean_free_path_300K_nm": 4.0, "drude_lifetime_300K_fs": 13, "electronic_thermal_conductivity_by_wiedemann_franz_300K_W_per_m_K": 11, "plasma_energy_eV": 2.4, "plasma_energy_by_axis_eV": {"a": 2.2, "c": 2.8}, "root_mean_square_fermi_speed_1e6_m_per_s": 0.24, "states_of_both_spins_at_fermi_level_per_eV_per_atom": 0.5, "electron_phonon_coupling_lambda": 0.35, "transport_electron_phonon_coupling": 0.36, "phonon_energy_below_which_half_of_the_transport_coupling_lies_meV": 23, "phonon_energy_below_which_half_of_the_resistivity_at_77K_lies_meV": 21}, "ground_state": {"method": "r²SCAN", "program": "dft", "energy_above_hull_meV_per_atom": 0, "magnetic_order": "none"}, "notes_on_the_results": {"notes": ["In μΩ cm, the resistivity is 1207 times the transport coupling, λ_tr, over the square of the plasma energy in eV, times 0.90 for how fully 300 K excites the phonons, and times 0.96 for the rest: the current favours the states that scatter least, and the bands change within kT of the Fermi level. The rise with temperature and the value at 77 K are by Ziman's formula, which at 77 K lay 10 to 80% above the full Boltzmann equation in our tests.", "The wire is a square one along c, the best of three directions at right angles, whose walls scatter every electron diffusely. Wires in other directions may differ: in our two tests on cubic metals, they gave up to 7% more in NiAl, and about twice as much in ReO₃.", "The mean free path isn't scaled to the converged plasma energy, and its convergence with the mesh for the Fermi surface wasn't checked. With an eighth of the points on the mesh for the Fermi surface, the resistivity comes out within 1%, and the wire's differs by under 1%. The full mesh's density of states is within 3% of the converged one. The phonons' own mesh wasn't refined. The phonons were calculated directly at none of the wavevectors that would double the primitive cell, so an instability there could be missed."]}, "run_times": {"this_property": ["r²SCAN single point (30 atoms, 24 k-points): 23 s on 4 vCPUs (Intel Xeon).", "r²SCAN single point (30 atoms, 320 k-points): 13 s on 16 vCPUs (AMD EPYC).", "r²SCAN relaxation (30 atoms, 160 k-points, 3 steps): 21 s on 16 vCPUs (Intel Xeon).", "r²SCAN DFPT electron–phonon coupling with its ground state, Boltzmann resistivity and Eliashberg equations (30 atoms, 81 k-points, 3-point q-mesh, 1,536-point fine k- and q-mesh): 2.2 h on 60 vCPUs (Intel Xeon).", "Together these used 132 vCPU-hours."]}}